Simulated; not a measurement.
{"formula": "Ta2MnRu", "space_group": "P4/mmm", "property": "Mössbauer parameters", "of": {"nucleus": "99Ru"}, "method": {"name": "r²SCAN", "program": "dft", "known_error": "In our tests its isomer shifts missed 11 measured ones by 0.06 mm/s on average, of a range of 1.9."}, "notes": ["The parameters are for atoms at rest. Velocities are for the γ ray of 89.4 keV. The coupling is eQVzz, for the excited level's tabulated quadrupole moment Q of +231 mb (Stone, IAEA, INDC(NDS)-0833, 2021).", "The isomer shift is against Ru metal, from the density at the nucleus by a straight line that is fitted to the measured shifts of 11 sites. Four of those are complex ions, which we calculated in salts of our own choice. We haven't compared this nucleus's calculated couplings with measured ones.", "Spin–orbit coupling is left out, which can move the gradients at and beside Ta. In our tests it moved some heavy elements' by next to nothing, and Bi's in Bi₂Se₃ by over half."], "structure": {"cell": {"a": 4.38, "c": 3.118}, "sites": [["Ta", "2e", 0, 0.5, 0.5], ["Mn", "1a", 0, 0, 0], ["Ru", "1c", 0.5, 0.5, 0]], "relaxed_in": "r²SCAN", "starting_structure": "a calculated one from the Alexandria database"}, "values": {"sites": {"Ru": {"isomer_shift_mm_per_s": 0.11, "quadrupole_coupling_mm_per_s": 0.29, "Vzz_1e21_V_per_m2": 3.78, "asymmetry": 0, "Vzz_axis": "along c"}}}, "ground_state": {"method": "r²SCAN", "program": "dft", "energy_above_hull_meV_per_atom": 59, "magnetic_order": "none"}, "notes_on_the_results": {"notes": ["By Löwdin's projections, Ru's d orbitals hold 7.33 electrons, and dxy + dx²−y² − (dxz + dyz)/2 − dz² is −0.01, with z along the axis of Vzz. These counts move charge from anions to cations, so they compare only between sites with like neighbours, and to about 0.03 electron. A positive imbalance makes Vzz more positive, but uneven p orbitals, which aren't counted, often outweigh it."]}, "run_times": {"this_property": ["r²SCAN single point with electric field gradients (4 atoms, 16,200 k-points): 25 s on 16 vCPUs (Intel Xeon).", "r²SCAN single point with electric field gradients (4 atoms, 6,422 k-points): 39 s on 4 vCPUs (Intel Xeon).", "r²SCAN single point (4 atoms, 3,388 k-points): 28 s on 4 vCPUs (Intel Xeon).", "Together these used 11 vCPU-minutes."]}}